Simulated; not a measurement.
{"material": "amorphous Sb₄₀S₃₆Te₂₄", "nominal_atomic_percent": {"S": 36.0, "Sb": 40.0, "Te": 24.0}, "how_its_cells_were_made": "A learned potential (a NEP) cooled 6 melts of about 100 atoms (starting temperature 1200 K) at 0.7 to 2.1 K/ps, under 0.3 GPa, and another, PET-MAD, annealed them. VASP, in r²SCAN+rVV10 without spin, then relaxed each glass's atoms and volume at 0 K. The melts were cooled under a load, which was chosen to bring six trial glasses near their measured densities. So fast a quench leaves more disorder than a real glass has, and the composition may really crystallise or unmix.", "cell": "Number 3 of 6. One cell's values scatter about the glass's.", "atoms_in_the_cell": {"S": 36, "Sb": 40, "Te": 24}, "structure": {"method": "A learned potential's quench, last relaxed in r²SCAN+rVV10 by our DFT code.", "cubic_cell_side_angstrom": 14.59, "positions_angstrom": {"S": [[7.83, 8.68, 6.42], [0.63, 6.09, 0.99], [4.14, 2.59, 12.58], [2.13, 12.6, 2.88], [2.46, 0.25, 5.6], [8.79, 14.05, 0.49], [9.64, 9.12, 3.37], [5.3, 7.84, 8.8], [1.89, 5.04, 12.3], [13.09, 11.25, 10.23], [10.19, 0.3, 6.4], [6.49, 11.48, 8.71], [4.11, 5.0, 2.09], [5.0, 6.53, 12.68], [12.46, 2.15, 8.67], [6.42, 2.33, 2.81], [12.29, 13.11, 0.79], [8.71, 14.55, 9.45], [4.61, 10.02, 13.51], [4.37, 11.5, 5.31], [3.47, 0.54, 0.85], [5.67, 4.48, 9.86], [13.39, 13.26, 7.02], [10.49, 1.16, 3.22], [13.35, 9.19, 7.31], [7.59, 9.19, 11.38], [9.65, 12.37, 3.72], [1.33, 3.32, 9.19], [8.84, 6.5, 9.47], [11.3, 0.45, 12.24], [14.42, 14.44, 10.32], [1.27, 9.62, 5.01], [12.05, 5.75, 8.6], [10.65, 3.68, 5.73], [8.26, 3.15, 8.05], [12.12, 8.32, 0.89]], "Sb": [[2.2, 14.55, 11.09], [0.15, 1.24, 8.34], [6.72, 2.17, 9.72], [11.85, 14.1, 4.76], [14.39, 11.3, 8.08], [5.48, 9.84, 10.22], [7.88, 13.74, 2.69], [11.19, 9.68, 10.19], [3.88, 0.77, 7.56], [12.43, 12.9, 12.87], [7.19, 2.44, 5.29], [11.93, 3.27, 3.49], [1.39, 7.65, 13.73], [11.07, 13.95, 8.47], [10.5, 7.01, 2.38], [10.7, 10.94, 1.9], [4.22, 7.85, 0.01], [5.49, 1.28, 14.14], [8.91, 14.4, 11.89], [3.04, 10.38, 3.43], [7.27, 4.44, 1.78], [4.05, 13.66, 4.13], [3.5, 3.01, 3.5], [6.96, 10.69, 14.03], [11.09, 0.8, 0.75], [6.85, 8.38, 4.14], [7.45, 6.91, 12.43], [14.45, 7.17, 9.62], [7.63, 11.12, 6.57], [2.9, 8.99, 6.8], [10.36, 4.68, 10.07], [3.41, 6.61, 9.95], [11.56, 9.26, 5.56], [14.54, 4.45, 10.89], [12.73, 3.95, 6.95], [3.53, 12.73, 0.08], [7.09, 5.41, 8.09], [2.21, 3.22, 14.03], [2.33, 6.53, 2.87], [14.05, 8.35, 2.39]], "Te": [[8.11, 2.61, 12.17], [6.37, 14.52, 6.42], [0.97, 10.1, 0.65], [8.08, 5.78, 4.2], [7.87, 8.06, 0.4], [1.89, 6.39, 7.45], [3.2, 12.98, 8.95], [9.86, 3.85, 0.92], [1.5, 12.39, 12.71], [4.75, 3.66, 5.96], [11.18, 5.84, 12.59], [12.8, 8.0, 12.02], [6.22, 11.47, 2.1], [14.44, 1.89, 13.28], [13.87, 1.59, 4.81], [5.5, 13.43, 12.6], [14.0, 1.77, 1.48], [13.01, 10.9, 3.61], [4.48, 7.24, 5.22], [10.12, 11.27, 12.34], [12.43, 6.67, 4.53], [10.27, 11.28, 7.62], [1.95, 8.96, 10.66], [1.17, 4.45, 4.34]]}}, "density": {"method": "The volume that VASP's r²SCAN+rVV10 gave after the learned potential's quench.", "known_error": "It was about 4% under the measured density in 32 chalcogenide glasses and films.", "g_per_cm3": 4.86}, "thermal_conductivity": {"method": "Calculated by the harmonic theory of Allen and Feldman, in r²SCAN+rVV10 without spin, by our plane-wave PAW DFT code. That relaxed the cell's atoms again at its volume, to 0.003 eV/Å, and found its force constants by perturbation theory, at 300 eV and Γ. They were interpolated to 4×4×4 wavevectors, with the long-ranged forces of the Born charges. A mode's diffusivity sums its couplings to the others by the heat flux, and we gave that sum's delta function a Gaussian's standard deviation of 0.38 meV, which is four spacings of the lower half of the modes. The modes have Bose–Einstein statistics, and the structure is frozen at every temperature. Anharmonicity, the long free paths of sound waves, any electrons' heat and a film's interfaces are left out.", "known_error": "It usually reads low, and it failed its check on changes. For about 35 chalcogenide glasses and films at room temperature, it gave a median of about 0.75 of the measured value, and 0.6 to 1.15 for eight in ten. Most bulk selenides read about 0.7, as did Ge₂Sb₂Te₅, the best-measured film, while one laboratory's films and two Te-rich glasses mostly read high. It followed the changes among bulk Ge–Ga–Se glasses, but among like tellurides it did worse than assuming none. Other temperatures are unchecked, and many such glasses soften or crystallise below 600 K.", "at_300_k_w_per_m_k": 0.171, "along_x_y_and_z_at_300_k_w_per_m_k": [0.159, 0.168, 0.186], "by_temperature_w_per_m_k": {"100 K": 0.15, "150 K": 0.161, "200 K": 0.167, "250 K": 0.169, "300 K": 0.171, "400 K": 0.173, "500 K": 0.174, "600 K": 0.174}}, "dielectric_response": {"method": "Perturbation theory in r²SCAN+rVV10 by our DFT code, on one shifted k-point, with the ions' part from the harmonic modes at Γ. One soft mode can dominate that part in a cell.", "known_error": "These weren't checked against measurements, and defect levels in a quenched cell's gap can inflate them. In 99 chalcogenide cells the electronic constant was a median 6% above that of a method in VASP, and the static one 9%. In this cell, the program warned that the k-points may be too few for this response.", "electronic_dielectric_constant": 12.1, "static_dielectric_constant": 28.4, "mean_born_charges_e": {"S": -2.47, "Sb": 3.36, "Te": -1.9}}, "notes_on_the_results": {"remarks": ["1 of the 6 melts showed Bragg peaks at first, and ended amorphous only when cooled again, faster."]}, "run_times": ["r²SCAN+rVV10 relaxation, perturbation theory with a field and Allen–Feldman sums in our DFT code (100 atoms): 882 s on 16 vCPUs (AMD EPYC)."]}